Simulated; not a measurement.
{"material": "amorphous Ti₇₂Ta₂₁Lu₇ oxide", "nominal_atomic_percent": {"Lu": 2.28, "O": 67.43, "Ta": 6.84, "Ti": 23.45}, "how_its_cells_were_made": "The learned potential PET-MAD-S 1.6 cooled 6 melts of about 100 atoms (starting temperature 3000 to 3200 K) at 66 to 71 K/ps, with its pressure corrected to DFT's, to 45% of their starting temperature, and then to 300 K in a few ps. VASP, in r²SCAN+rVV10 without spin, then relaxed each glass's atoms and volume at 0 K. Springs kept the hot anions from pairing. So fast a quench leaves more disorder than a real glass has, and the composition may really crystallise or unmix.", "cell": "Number 3 of 5. One cell's values scatter about the glass's.", "atoms_in_the_cell": {"Lu": 3, "O": 68, "Ta": 7, "Ti": 23}, "structure": {"method": "A learned potential's quench, last relaxed in r²SCAN+rVV10 by our DFT code.", "cubic_cell_side_angstrom": 10.693, "positions_angstrom": {"Lu": [[3.27, 8.98, 4.01], [0.24, 6.74, 0.32], [9.22, 7.7, 8.06]], "O": [[5.12, 0.56, 1.56], [5.06, 8.99, 9.16], [1.56, 2.47, 5.25], [3.6, 4.24, 9.03], [3.44, 7.1, 3.0], [2.69, 7.8, 8.58], [2.81, 5.83, 6.64], [4.12, 0.67, 9.91], [2.58, 6.5, 0.33], [2.8, 4.91, 3.98], [4.55, 7.76, 5.3], [0.93, 8.13, 1.83], [5.4, 6.51, 10.65], [8.52, 9.85, 8.33], [9.02, 6.67, 1.57], [10.61, 3.07, 0.46], [2.44, 1.81, 0.74], [3.57, 4.07, 1.04], [7.14, 4.71, 0.58], [0.5, 6.01, 5.94], [3.24, 3.48, 6.53], [5.3, 2.77, 10.57], [8.92, 3.64, 2.24], [1.86, 2.18, 9.09], [1.54, 10.3, 0.18], [9.37, 1.7, 4.15], [10.14, 0.81, 9.24], [6.0, 3.68, 7.61], [1.85, 8.26, 5.5], [0.25, 8.65, 7.25], [3.61, 0.99, 7.36], [2.45, 10.47, 2.57], [7.4, 7.45, 9.24], [5.22, 4.99, 5.55], [9.14, 6.8, 4.25], [7.72, 9.23, 4.27], [3.79, 8.89, 0.68], [0.67, 0.64, 7.02], [9.19, 3.36, 8.95], [5.0, 6.54, 8.05], [1.05, 5.18, 1.84], [5.66, 9.59, 6.84], [0.29, 10.21, 3.86], [8.98, 5.54, 7.1], [8.33, 1.88, 6.97], [9.46, 10.26, 5.8], [0.07, 4.33, 4.25], [6.9, 7.83, 1.55], [1.03, 2.22, 2.73], [6.33, 0.91, 8.75], [2.4, 0.02, 5.2], [3.92, 1.88, 3.66], [0.72, 3.73, 7.27], [6.42, 2.01, 4.97], [7.34, 7.8, 6.6], [5.21, 10.04, 4.12], [6.53, 7.08, 3.99], [0.43, 6.37, 8.63], [9.21, 5.56, 10.07], [10.1, 0.4, 0.96], [7.77, 2.1, 0.16], [7.47, 0.79, 2.99], [6.22, 2.89, 2.55], [9.77, 8.45, 10.18], [9.28, 9.28, 2.42], [5.03, 5.34, 2.48], [8.09, 4.01, 4.99], [7.39, 10.21, 0.12]], "Ta": [[0.73, 9.83, 5.72], [7.49, 6.58, 0.27], [4.88, 6.19, 4.18], [1.74, 4.52, 5.48], [4.46, 4.77, 7.44], [3.94, 7.53, 10.1], [2.06, 2.01, 7.2]], "Ti": [[5.56, 3.97, 1.33], [3.49, 2.8, 10.26], [1.62, 7.21, 7.25], [7.1, 3.02, 6.26], [8.21, 7.81, 2.88], [5.55, 0.98, 3.33], [6.25, 8.7, 5.23], [0.58, 9.79, 1.92], [9.36, 0.53, 7.48], [10.14, 4.72, 8.24], [8.95, 10.56, 3.84], [6.12, 7.97, 7.96], [7.99, 2.63, 3.53], [3.32, 10.67, 0.78], [2.25, 1.38, 3.84], [9.5, 5.42, 5.2], [0.7, 1.38, 10.6], [4.92, 10.69, 8.23], [0.1, 3.67, 2.41], [6.3, 0.99, 10.64], [2.88, 5.57, 1.98], [8.78, 3.58, 0.02], [9.09, 10.14, 10.24]]}}, "density": {"method": "The volume that VASP's r²SCAN+rVV10 gave after the learned potential's quench.", "known_error": "It was 4% from the measured density (root mean square) in 45 oxide glasses and dense films.", "g_per_cm3": 5.41}, "thermal_conductivity": {"method": "Calculated by the harmonic theory of Allen and Feldman, in r²SCAN+rVV10 without spin, by our plane-wave PAW DFT code. That relaxed the cell's atoms again at its volume, to 0.003 eV/Å, and found its force constants by perturbation theory, at 500 eV and Γ. They were interpolated to 4×4×4 wavevectors, with the long-ranged forces of the Born charges. A mode's diffusivity sums its couplings to the others by the heat flux, and we gave that sum's delta function a Gaussian's standard deviation of 1.2 meV, which is four spacings of the lower half of the modes. The modes have Bose–Einstein statistics, and the structure is frozen at every temperature. Anharmonicity, the long free paths of sound waves, any electrons' heat and a film's interfaces are left out.", "known_error": "It usually reads low, and it failed its check on films. For about 55 bulk oxide glasses at room temperature, it gave a median 0.8 of the measured value, and 0.65 to 1.1 for eight in ten. About a quarter of those were measured as diffusivities, which we multiplied by our own heat capacities. For 19 oxide and nitride films the median was 0.8 too, but that range was 0.5 to 1.6, and it predicted the changes between one laboratory's films no better than assuming none. In–Zn and In–Ga–Zn oxides read 0.45 to 0.75, and no oxide of Hf or Zr could be checked. Other temperatures are nearly unchecked, and the cold values can be much lower still, as Si₃N₄'s was at 100 K.", "at_300_k_w_per_m_k": 0.905, "along_x_y_and_z_at_300_k_w_per_m_k": [0.928, 0.846, 0.94], "by_temperature_w_per_m_k": {"100 K": 0.401, "150 K": 0.588, "200 K": 0.728, "250 K": 0.83, "300 K": 0.905, "400 K": 1.0, "500 K": 1.05, "600 K": 1.09}}, "dielectric_response": {"method": "Perturbation theory in r²SCAN+rVV10 by our DFT code, on a shifted 2×2×2 mesh, with the ions' part from the harmonic modes at Γ. One soft mode can dominate that part in a cell.", "known_error": "These weren't themselves checked against measurements. In 356 oxide cells both constants were a median 2% above those of a method in VASP, whose static constant erred by about 25% against measured oxides. That one was 1.6 to 1.8 times too high for five of nine films with much La or Zr, and only 0.4 to 0.6 of the four highest measured constants, those of Nb₂O₅, SrTa₂O₆, LaLuO₃ and a bismuth borate.", "electronic_dielectric_constant": 5.06, "static_dielectric_constant": 23.7, "mean_born_charges_e": {"Lu": 4.07, "O": -2.58, "Ta": 6.31, "Ti": 5.18}}, "notes_on_the_results": {"remarks": ["One melt gave no relaxation. The relaxation stalled."]}, "run_times": ["r²SCAN+rVV10 relaxation, perturbation theory with a field and Allen–Feldman sums in our DFT code (101 atoms): 603 s on 16 vCPUs (AMD EPYC)."]}